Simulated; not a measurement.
{"formula": "Hf3O3N2", "space_group": "Cm", "property": "point defect", "of": {"defect": "interstitial H"}, "method": {"name": "r²SCAN supercell at one k-point, searched from several starting structures in PBEsol, corrected for its size, and set against HSE06's band edges", "program": "VASP 6.6.1, with our DFT code for the band edges and the permittivity, and pydefect 0.10.1 for the correction", "known_error": "Hydrogen's levels were 0.07 eV from measured ones on average in eight semiconductors, though in wide gaps it came out deep where a shallow state is also seen; formation energies were 0.5 eV off for Schottky and Frenkel pairs, nearly all in halides, and a like calculation of neutral oxygen vacancies was 0.8 eV off."}, "notes": ["Charges from +1 to −3 were calculated, in a supercell of 80 atoms whose images lie 10.6 Å apart. There, at one mean-value k-point, away from Γ, VASP relaxed 18 defect structures with PBEsol, and then, with r²SCAN, the best at each charge that the defect held. A relaxation stops, often at its first step in the second functional, once it is predicted to gain under 4 meV more in the first or 8 meV in the second, and that gain is counted. One that runs out of steps may have up to 50 meV left. The size correction (after Kumagai and Oba) uses a static permittivity of 13 to 22 by axis.", "A charge more negative than −1 would be unusual for this defect, and isn't counted. Its last electrons may be trapped on the host's atoms beside it. Whether a charge more negative than −1 is stable isn't known, since that turns on an energy that this method can't give.", "Only its likeliest places were calculated, so a lower one may have been missed. Only the nearest neighbours are listed, so longer bonds may be left out. HSE06 often makes so wide a gap too narrow, by a few tenths of an eV or, in the widest, by over 2 eV, so levels may lie further from one edge or both than is given, and one just inside the true gap may be missed. The edges' error also passes into the formation energies of charged states, and of those with a shallow or localised carrier.", "The remaining notes are on the crystal's structure and ground state.", "The gap in r²SCAN is typically 20 to 30% too narrow, by our tests."], "caution": "Some of these results are doubtful; see the notes after them.", "values": {"host_band_gap_eV": 4.55, "stable_charges": [1, -1], "further_charges_may_be_stable": true, "transition_levels": [{"charges": "+1/-1", "above_valence_band_eV": 2.72, "below_conduction_band_eV": 1.83}], "formation_energy_with_fermi_level_at_valence_band_top_eV": {"+1": -1.27, "-1": 4.16}, "formation_energy_with_fermi_level_in_mid_gap_eV": 1.0, "growth_for_these_energies": {"favours_the_defect": "most", "chemical_potentials_from_elements_at_0_K_eV": {"H": -0.71}, "in_equilibrium_with": ["H₂ gas at 1000 K and 1 bar"]}}, "structure": {"cell": {"a": 10.568, "b": 3.988, "c": 10.609, "beta": 90.64}, "sites": [["Hf", "2a", 0, 0, 0], ["Hf", "2a", 0.0063, 0, 0.3844], ["Hf", "2a", 0.055, 0, 0.6908], ["Hf", "2a", 0.6798, 0, 0.1912], ["Hf", "2a", 0.7188, 0, 0.4992], ["Hf", "2a", 0.7263, 0, 0.8844], ["O", "2a", 0.1095, 0, 0.1823], ["O", "2a", 0.5532, 0, 0.0202], ["O", "2a", 0.6149, 0, 0.6883], ["O", "2a", 0.8179, 0, 0.3276], ["O", "2a", 0.9054, 0, 0.8198], ["O", "2a", 0.9073, 0, 0.5551], ["N", "2a", 0.1588, 0, 0.8652], ["N", "2a", 0.1623, 0, 0.5205], ["N", "2a", 0.5637, 0, 0.3606], ["N", "2a", 0.8168, 0, 0.0552]], "relaxed_in": "r²SCAN", "starting_structure": "a calculated one from the Alexandria database"}, "ground_state": {"method": "r²SCAN", "program": "our DFT code", "energy_above_hull_meV_per_atom": 58, "magnetic_order": "none"}, "notes_on_the_results": {"notes": ["Aligned by the mean electrostatic potential, HSE06's valence-band top lies 0.50 eV below r²SCAN's, and its conduction-band bottom 0.33 eV above r²SCAN's, whose gap is 3.72 eV with the supercell's settings. These values leave out spin–orbit coupling, which narrows the ground state's gap by 0.02 eV. Unless it is said below, a deep level stays put while those edges move, so its depth changes by that edge's shift.", "The level (+1/−1) takes more than one electron at once (negative U), and there the charge 0 lies 1.43 eV higher.", "At a charge of +1, it has 1 N at 1.04 Å. At a charge of −1, it has 2 Hf at 2.03 Å and 1 O at 2.25 Å. At a charge of −2, with one unpaired electron and 63% of the atoms' spin on three Hf, it has 2 Hf at 1.93 Å and 1 O at 2.35 Å. At a charge of −3, it has 2 Hf at 1.85 Å, and one O atom has moved 0.8 Å away from it.", "The following capture's numbers are only for information, and aren't settled, since the energy of one of its two charges isn't. At a charge of −2 the defect can capture a hole from the valence-band top, which frees 4.25 eV. The atoms then move, by 2.1 amu^½ Å in mass-weighted distance, and give 0.67 eV to phonons, so the emission peaks at 3.58 eV. Of that relaxation, 0.23 eV is the correction for the cell's size, mostly for the ions' polarisation beyond it. The motion and its forces are only those within the cell. By the forces that set off that motion, the phonons' mean energy is 58 meV, and so the Huang–Rhys factor is 12. That makes the band 0.47 eV wide at half its height in the cold, and 0.52 eV at 300 K. The two states' parabolas cross 4.8 eV up, which is the classical barrier to capture without light. Any error in HSE06's gap passes into these energies.", "These numbers aren't settled, and are only for information. With the Fermi level at the valence-band top, the formation energy came out at 8.41 eV at a charge of −2 and 12.72 eV at −3. Counted from the valence-band top, the runs put the level (−1/−2) at 4.25 eV and the level (−2/−3) at 4.31 eV.", "With the Fermi level at the valence-band top, the formation energy is 2.88 eV at a charge of 0. By these runs that charge is never stable.", "H₂ is taken as no richer than at 1000 K and 1 bar, and all else is at 0 K. Steam and hydrogen's other gaseous compounds are counted only as solids at 0 K, so in a crystal that hydrogen reduces easily the true formation energy is higher. With the Fermi level less than 1.27 eV above the valence-band top, or less than 0.38 eV below the conduction-band bottom, its energy is below zero, so it would form until it had pushed the Fermi level back.", "The remaining notes are on the crystal's structure and ground state.", "The crystal lies 58 meV per atom above another structure of this formula, one from our own calculations in space group Cmc2_1."]}, "run_times": {"this_property": ["Our DFT code, r²SCAN single point (16 atoms, 48 k-points): 26 s on 4 vCPUs (Intel Xeon).", "Our DFT code, HSE06 single point with band energies (16 atoms, 24 k-points, bands at 5 k-points): 3.0 min on 16 vCPUs (Intel Xeon).", "Our DFT code, r²SCAN single point with band energies (16 atoms, 96 k-points, bands at 4 k-points): 47 s on 4 vCPUs (Intel Xeon).", "Our DFT code, r²SCAN DFPT Γ-point phonons, permittivity and Born charges with their ground state (16 atoms, 48 k-points, further k-points of its own for the field's response): 94 s on 16 vCPUs (Intel Xeon).", "pydefect, finite-size charge corrections, 29 runs: 2 to 4 s each on 4 vCPUs, summing to 76 s.", "Its runs, timed or not, include those on the perfect crystal, and any on an element, but not those behind its hull of competing phases."]}}